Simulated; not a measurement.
{"formula": "Ba2NiRhIn6", "space_group": "R-3m", "property": "electric field gradients and quadrupole couplings", "method": {"name": "r²SCAN", "program": "our DFT code", "known_error": "In our tests on 74 crystals, 83 quadrupole couplings of various elements lay typically 10% from the measured ones, and within 25% four times in five, though small ones can be far off."}, "notes": ["The gradients are for atoms at rest. Vzz is the tensor's principal value of largest size. A coupling is the size of eQVzz/h, for the isotope's tabulated quadrupole moment Q (Stone, IAEA, INDC(NDS)-0833, 2021).", "Spin–orbit coupling is left out, which can move the gradients at and beside In. In our tests it moved some heavy elements' by next to nothing, and Bi's in Bi₂Se₃ by over half.", "The gradient at Ni is less sure than the known error says. In our repeats of gradients over 0.3 × 10²¹ V/m² that passed our other checks, our DFT code's and VASP's sizes differed by over a quarter at 17 of 48 sites of Ni and 12 of 44 of Ir, against 4% of all others."], "caution": "Some of these results are doubtful; see the notes after them.", "structure": {"cell": {"a": 7.2, "c": 17.887}, "sites": [["Ba", "6c", 0, 0, 0.2778], ["Ni", "3a", 0, 0, 0], ["Rh", "3b", 0, 0, 0.5], ["In", "18h", 0.1455, 0.8545, 0.1001]], "relaxed_in": "r²SCAN", "starting_structure": "a calculated one from the Alexandria database"}, "values": {"sites": {"Ba": {"Vzz_1e21_V_per_m2": -4.8, "asymmetry": 0.0, "isotope": "137Ba", "quadrupole_coupling_size_MHz": 27.4, "highest_NQR_line_MHz": 13.7}, "Ni": {"Vzz_1e21_V_per_m2": 0.57, "asymmetry": 0.0, "isotope": "61Ni", "quadrupole_coupling_size_MHz": 2.23, "highest_NQR_line_MHz": 1.11}, "Rh": {"Vzz_1e21_V_per_m2": null}, "In": {"Vzz_1e21_V_per_m2": -20.2, "asymmetry": 0.02, "Vzz_axis": "towards a neighbouring Rh", "isotope": "115In", "quadrupole_coupling_size_MHz": 378, "highest_NQR_line_MHz": 63.0}}}, "ground_state": {"method": "r²SCAN", "program": "our DFT code", "energy_above_hull_meV_per_atom": 70, "magnetic_order": "none"}, "notes_on_the_results": {"notes": ["In 10²¹ V/m², Vzz comes out as +0.16 (asymmetry 0.00) at Rh. That isn't given as a value, since it changes much with the k-points.", "Among the atoms of In, Vzz lies along 3 different directions.", "By Löwdin's projections, In's p orbital along the axis of Vzz holds 0.78 electrons, and the two across it 0.62 each on average. These counts move charge from anions to cations, so they compare only between sites with like neighbours, and to about 0.03 electron. In our tests an imbalance of under 0.2 electron followed the gradient poorly.", "At Ba and Ni, a coarser mesh of k-points may change the gradient by up to a quarter, or by 0.04 × 10²¹ V/m² where it is small."]}, "run_times": {"this_property": ["Our DFT code, r²SCAN single point with electric field gradients, 2 runs (10 atoms): 16 s (9×9×9 k-mesh) and 26 s (12×12×12 k-mesh) on 16 vCPUs (AMD EPYC).", "Our DFT code, r²SCAN single point (10 atoms, 7×7×7 k-mesh): 34 s on 4 vCPUs (AMD EPYC).", "Together these used 13 vCPU-minutes."]}}